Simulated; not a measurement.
{"formula": "Sm6Co2Ga", "space_group": "Immm", "property": "orbital make-up of the electronic states", "method": {"name": "r²SCAN, with Löwdin's projections of the states", "program": "our DFT code", "known_error": "In our tests on 61 crystals, our DFT code and VASP agreed within 0.05 eV on a centre and 1 point on a share nine times in ten, but another choice of orbitals often changes a share by 10 to 60% of itself, and typically moves a centre by 0.1 eV, or by 0.3 for an early metal's d and 0.7 for a metal's p."}, "notes": ["Our DFT code projects the states on free atoms' orbitals, made orthogonal by Löwdin's method, and our own script averages over energy, so counts and shares are approximate.", "A shell's centre is the mean energy of the middle 80% of its filled states, over all its element's atoms, and its marks are the means around their 10% and 90% points. Its count includes its share of the bonds, so a formally empty shell has one too.", "Energies are from the Fermi level, and states are counted down to −12 eV, or −17 for Sm 5d, Ga 4s and Ga 4p. A shell may have gaps between its marks, so its centre is a mean and needn't be a level. Weight in a distant band can pull a mark far out, and the centre too.", "Densities of states are of both spins, and are converged to about 5%, except beside narrow peaks and in dips. Those at the Fermi level are averaged over about 0.1 eV, so beside a steep edge they take in its tail.", "The rest of the states lies in shells that aren't named, such as most elements' outer s, or in no orbital, as between the atoms. Most metals' empty p shells aren't projected on, so their neighbours' counts and shares take in part of that weight.", "The d shell of Sm is wide enough to take in part of the neighbours' states, so its weight in the filled states and at the Fermi level can be too high.", "The remaining notes are on the crystal's structure and ground state.", "Sm is calculated as trivalent, with its 4f electrons held in the core, so their moment and levels are left out. Its PAW file is pslibrary's, regenerated with an added f projector that was set by agreement with VASP.", "r²SCAN puts the magnetic metals Cr, Fe and Co too low in energy beside many of their compounds, so one that has been made can seem unstable, most of all where that element is among its competing phases.", "r²SCAN can give a metal moments that are too large, or that the real one lacks, and can choose the wrong order."], "values": {"filled_shells": {"Sm 5d": {"electrons_per_atom": 2.2, "centre_eV": -1.46, "lower_mark_eV": -3.1, "upper_mark_eV": -0.3}, "Co 3d": {"electrons_per_atom": 7.9, "centre_eV": -1.72, "lower_mark_eV": -2.7, "upper_mark_eV": -0.7}, "Ga 4s": {"electrons_per_atom": 1.2, "centre_eV": -6.09, "lower_mark_eV": -6.6, "upper_mark_eV": -4.0}, "Ga 4p": {"electrons_per_atom": 2.4, "centre_eV": -1.54, "lower_mark_eV": -2.9, "upper_mark_eV": -0.4}}, "states_at_the_fermi_level_per_eV_per_atom": 0.65, "mean_states_per_eV_per_atom_in_ranges_from_the_fermi_level": {"−1.5 to 0 eV": 1.16, "−0.3 to 0 eV": 0.8, "0 to 0.3 eV": 0.67, "0 to 1.5 eV": 1.12}, "shares_at_the_fermi_level_percent": {"Sm 5d": 64, "Co 3d": 14, "Ga 4p": 6, "Ga 4s": 1, "the rest": 15}, "states_at_the_fermi_level_per_eV_per_atom_of_its_element": {"Sm 5d": 0.63, "Co 3d": 0.43, "Ga 4s": 0.039, "Ga 4p": 0.35}}, "structure": {"cell": {"a": 9.388, "b": 9.897, "c": 10.009}, "sites": [["Sm", "8l", 0, 0.306, 0.2383], ["Sm", "8m", 0.1866, 0, 0.1718], ["Sm", "8n", 0.28, 0.3221, 0], ["Co", "4g", 0, 0.1681, 0], ["Co", "4i", 0, 0, 0.3896], ["Ga", "2b", 0, 0.5, 0.5], ["Ga", "2d", 0.5, 0, 0.5]], "relaxed_in": "r²SCAN", "starting_structure": "a calculated one from the Materials Project"}, "ground_state": {"method": "r²SCAN", "program": "our DFT code", "energy_above_hull_meV_per_atom": 25, "magnetic_order_without_4f_moments": "antiferromagnetic"}, "notes_on_the_results": {"notes": ["Within 1.5 eV of the Fermi level the density of states, per eV and atom and averaged over about 0.1 eV, is highest (1.51) at +1.30 eV. Within 1.5 eV of the Fermi level it is lowest (0.65) at +0.05 eV."]}, "run_times": {"this_property": ["Our DFT code, r²SCAN single point with density of states (36 atoms, 4×4×4 k-mesh, 7×7×7 k-mesh for the density of states, spin-polarised): 16 min on 16 vCPUs (AMD EPYC)."]}}